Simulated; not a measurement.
{"formula": "Sr2EuSbO6", "space_group": "P2_1/c", "property": "band gap and magnetic moments under pressure", "method": {"name": "r²SCAN, from cells of slightly less and more volume with the shape and atoms relaxed, at 0 K", "program": "dft", "known_error": "In our tests of r²SCAN on nine mostly stiff crystals without moments, the gap's dE/d ln V was on average 1.0 eV from the measured one and its dE/dP 7 meV per GPa, though a soft crystal's error per GPa can be many times that, and those tests say nothing of a magnet's slopes."}, "notes": ["The slopes leave out spin–orbit coupling, which can change them.", "The remaining notes are on the crystal's structure and ground state.", "r²SCAN puts Eu's filled 4f levels too high, which narrows the gap of a compound of divalent Eu or closes it, and its volume can be 5% too small. It also binds trivalent Eu too weakly, by about 0.6 eV for each Eu atom beyond its usual error, in our test against measurement.", "Beside the open 4f shell of trivalent Ce, Eu or Yb, the gap in r²SCAN usually opens at the 4f levels, and was 4 to 8 times too narrow in our tests on five oxides.", "r²SCAN can choose the wrong magnetic order, or give one to a crystal that really has none."], "caution": "The crystal's structure or ground state is in some doubt; see the notes after the results.", "values": {"gap_slope_with_pressure_meV_per_GPa": 10.3, "gap_slope_with_log_volume_eV": -1.42, "least_direct_gap_slope_with_log_volume_eV": -1.31, "log_moment_slope_with_log_volume": 0.13, "hydrostatic_bulk_modulus_GPa": 138}, "structure": {"cell": {"a": 5.86, "b": 5.924, "c": 10.199, "beta": 125.44}, "sites": [["Sr", "4e", 0.2409, 0.0376, 0.7504], ["Eu", "2a", 0, 0, 0], ["Sb", "2d", 0.5, 0, 0.5], ["O", "4e", 0.1884, 0.1961, 0.4587], ["O", "4e", 0.2603, 0.7282, 0.4516], ["O", "4e", 0.3523, 0.0278, 0.2684]], "relaxed_in": "r²SCAN", "starting_structure": "a calculated one from the Open Quantum Materials Database"}, "ground_state": {"method": "r²SCAN", "program": "dft", "energy_above_hull_meV_per_atom": 0, "band_gap_eV": 0.57, "band_gap_with_spin_orbit_eV": 0.55, "magnetic_order": "ferromagnetic"}, "notes_on_the_results": {"notes": ["With 2% less and more volume (steps of 0.02 in ln V), and the shape and atoms relaxed, in the same magnetic order, the pressure changes by +2.88 and −2.63 GPa, which is a bulk modulus of 138 GPa. Each 1% of volume changes a by 0.32%, b by 0.33% and c by 0.34%, and the angles too.", "The r²SCAN gap changes by +26 meV when squeezed and by −30 meV when stretched, so dE/d ln V is −1.42 eV and dE/dP is 10.3 meV per GPa.", "The least direct gap changes by +24 meV when squeezed and by −28 meV when stretched, so its dE/d ln V is −1.31 eV and its dE/dP is 9.5 meV per GPa.", "The integral of the spin density's size, which is 0.63 μB per atom, changes by −0.25% when squeezed and by +0.28% when stretched, so d ln m/d ln V is 0.13. The net moment doesn't change.", "The remaining notes are on the crystal's structure and ground state.", "Learned potentials relaxed some other structures of this formula and put them higher, and DFT didn't calculate them, so one may still be lower.", "Its Eu has a moment of about 6 μB, which marks it as trivalent, or nearly so. The real trivalent ion has no moment in its ground state, since its orbital moment, which is left out here, cancels its spin. r²SCAN also puts its one empty majority-spin 4f level at or just above the Fermi level, which closes any real gap or makes it far too narrow."]}, "run_times": {"this_property": ["r²SCAN relaxation in a fixed cell, 7 runs (20 atoms, 150 k-points, spin-polarised): from 27 s (1 step) to 74 s (4 steps) on 16 vCPUs (AMD EPYC), summing to 6.1 min.", "r²SCAN single point with band energies, 3 runs (20 atoms, 150 k-points, bands at 62 k-points, spin-polarised): 41 to 44 s each on 16 vCPUs (AMD EPYC), summing to 2.1 min.", "Together these used 2.2 vCPU-hours."]}}